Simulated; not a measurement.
{"formula": "AgCdAlTe3", "space_group": "Cm", "property": "surface energy and band edges", "of": {"face": "(1 1 0)", "terminations": ["half a plane of Ag, with Te at 0.67 Å beneath it as cut", "half a plane of Ag, with Te at 0.74 Å beneath it as cut"]}, "method": {"name": "r²SCAN+rVV10 on a slab", "program": "dft"}, "notes": ["The cut leaves half of one plane on each side, and a face that ends in a whole plane can have very different values.", "The cut breaks 4.4 Ag–Te (2.75 to 2.79 Å), 2.2 Al–Te (2.70 Å) and 2.2 Cd–Te (2.81 Å) bonds per nm², for the two new faces together.", "The slab's two sides differ, so its energy and stress are their means, and any pair of numbers is in the order of the terminations.", "The slab is bare and stoichiometric. A learned potential (PET-OMat) chose its cut.", "The values leave out spin–orbit coupling.", "The remaining notes are on the crystal's structure and ground state.", "r²SCAN+rVV10 puts Cu's and Ag's filled d levels too high, so such a compound's gap is typically 0.6 to 1.1 eV too narrow, and can close."], "caution": "Some of these results are doubtful; see the notes after them.", "structure": {"cell": {"a": 14.828, "b": 4.427, "c": 6.434, "beta": 115.74}, "sites": [["Ag", "2a", 0, 0, 0], ["Cd", "2a", 0.3283, 0, 0.3257], ["Al", "2a", 0.6595, 0, 0.6421], ["Te", "2a", 0.1602, 0, 0.8833], ["Te", "2a", 0.5014, 0, 0.2558], ["Te", "2a", 0.8242, 0, 0.5899]], "relaxed_in": "r²SCAN+rVV10", "starting_structure": "a calculated one, made by putting other elements into a structure from the Materials Project or the Crystallography Open Database and relaxing it with the learned potential PET-OMat", "slab": {"atoms": 72, "thickness_A": 25.2, "surface_cell": {"a": 7.74, "b": 11.94, "gamma": 101.5}}}, "values": {"mean_surface_energy_J_per_m2": null, "ionisation_energy_eV": null, "electron_affinity_eV": null}, "ground_state": {"method": "r²SCAN+rVV10", "program": "dft", "energy_above_hull_meV_per_atom": 20, "magnetic_order": "none"}, "notes_on_the_results": {"notes": ["As cut, the slab has an electric field inside, from a polar cut or from charge that passes between its sides, and it wasn't relaxed. Another termination of this face needn't have one. Such a field tilts a slab's levels, and makes its energy depend on its thickness. So its figures are unreliable, and none is given as a value."], "on_the_method": {"known_error": "None applies, since it gives no value."}}, "run_times": {"this_property": ["The learned potential PET-OMat, first guess at the structure, which DFT may not use (6 atoms): 8 s on 4 vCPUs (AMD EPYC).", "The learned potential PET-OMat, screening and relaxations of candidate slabs, 5 runs (at most 128 atoms): from 44 s (1 face) to 3.7 min (15 faces) on 16 vCPUs (AMD EPYC), summing to 7.7 min.", "r²SCAN+rVV10 relaxation in a fixed cell (30 atoms, 8 k-points, cell with vacuum, 6 steps): 86 s on 4 vCPUs (AMD EPYC 9R45).", "r²SCAN+rVV10 single point, 2 runs: 17 s (6 atoms, 240 k-points) and 3.5 min (30 atoms, 15 k-points, cell with vacuum) on 4 vCPUs.", "r²SCAN+rVV10 single point (6 atoms, 1,170 k-points): 4 s on one H100 GPU.", "r²SCAN+rVV10 relaxation in a fixed cell (48 atoms, 8 k-points, cell with vacuum, 7 steps): 84 s on 16 vCPUs (AMD EPYC).", "r²SCAN+rVV10 single point, 24 runs: from 9 s (12 atoms, 96 k-points) to 4.7 min (72 atoms, 35 k-points, cell with vacuum) on 16 vCPUs (AMD EPYC), summing to 31 min.", "r²SCAN+rVV10 single point, 3 runs (6 atoms): from 20 s (168 k-points) to 29 s (210 k-points) on 4 vCPUs (AMD EPYC), summing to 75 s.", "r²SCAN+rVV10 single point with band energies (48 atoms, 15 k-points, bands at 17 k-points, cell with vacuum): 2.2 min on 16 vCPUs (AMD EPYC).", "r²SCAN+rVV10 single point with band energies, 2 runs (6 atoms, bands at 1 k-point): 9 s (72 k-points) and 14 s (135 k-points) on 4 vCPUs (AMD EPYC).", "HSE06 single point with band energies (6 atoms, 72 k-points, bands at 2 k-points): 17 s on 16 vCPUs (AMD EPYC).", "HSE06 single point (6 atoms, 72 k-points): 35 s on 16 vCPUs (AMD EPYC).", "HSE06 single point (30 atoms, 6 k-points, cell with vacuum): 1.7 min on 16 vCPUs (AMD EPYC).", "Together these used 12 vCPU-hours and 4 s of an H100.", "These runs were for 8 cuts of its faces together."]}}